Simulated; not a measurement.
{"formula": "Y6P2Te3Se", "space_group": "C2/m", "property": "Bader charges", "method": {"name": "r²SCAN+rVV10, with Bader's analysis of the density", "program": "our DFT code", "known_error": "In our tests on over 100 crystals, our DFT code's and VASP's mean charges of an element differed by 0.01 e in the median, and by about 0.3 e at most, in perchlorates, where our DFT code's match a calculation with all the electrons."}, "notes": ["A Bader charge is not an oxidation state: in a salt it's usually smaller, and in an alloy it also counts how the atoms share the space.", "Our own script averages the atoms' charges, and gives any maximum of the density on a bond between two like atoms of a non-metal or metalloid to those atoms.", "Electrons between the atoms, as in an electride, count as an atom's unless the density has a maximum there.", "The values leave out spin–orbit coupling."], "values": {"mean_charges_e": {"Y": 1.71, "P": -2.17, "Te": -1.43, "Se": -1.63}, "mean_basin_volumes_Å3": {"Y": 16.2, "P": 31.5, "Te": 39.5, "Se": 32.0}}, "structure": {"cell": {"a": 18.402, "b": 4.127, "c": 8.48, "beta": 105.18}, "sites": [["Y", "4i", 0.1654, 0, 0.6156], ["Y", "4i", 0.1766, 0, 0.0614], ["Y", "4i", 0.4863, 0, 0.258], ["P", "4i", 0.3325, 0, 0.1658], ["Te", "2a", 0, 0, 0], ["Te", "4i", 0.3373, 0, 0.666], ["Se", "2c", 0, 0, 0.5]], "relaxed_in": "r²SCAN+rVV10", "starting_structure": "a calculated one from the Alexandria database"}, "ground_state": {"method": "r²SCAN+rVV10", "program": "our DFT code", "energy_above_hull_meV_per_atom": 8, "magnetic_order": "none"}, "run_times": {"this_property": ["Our DFT code, r²SCAN+rVV10 single point with Bader charges (12 atoms, 288 k-points): 26 s on 16 vCPUs (AMD EPYC)."]}}